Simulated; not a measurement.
{"formula": "Hf6ZnAl", "space_group": "P4/mmm", "property": "relaxed structure and formation energy", "method": {"name": "r²SCAN", "program": "dft", "known_error": "On alloys and other crystals with few anions or none in our tests, it missed measured formation enthalpies by 0.05 eV per atom and volumes by 1.5% on average. Its competing phases and elements may have used any of our builds. Put on one zero, their energies agreed within 0.13 meV per atom in nine of ten, but about one magnetic run in fifty ended in another state."}, "notes": ["A learned potential took the relaxation's first steps, and DFT finished it. No distortion of lower symmetry was looked for, except any that an order of spins or orbitals brings, so the crystal may be unstable against one.", "The values with spin–orbit coupling rest on a further run, with no atom moved. All the others leave it out.", "The hull is built from a list of measured and predicted phases of these elements, in the same method. Most of those were relaxed by a learned potential and then loosely by DFT, which in a few left the potential's cell as it was.", "In our tests the cohesive energies of 22 transition metals missed by 0.4 eV per atom on average, and a compound carries its elements' errors in proportion.", "The states at the Fermi level are averaged over about 0.1 eV.", "A label such as Hf1 counts that element's sites, in the structure's order.", "The formation energy is relative to hcp Hf, hcp Zn and fcc Al.", "Our list of phases has no other structure of this formula, so none was compared."], "values": {"formation_energy_eV_per_atom": -0.161, "energy_above_hull_meV_per_atom": 45, "cohesive_energy_eV_per_atom": 5.57, "band_gap_eV": 0.0, "states_at_fermi_level_per_eV_per_atom": 0.86, "unenhanced_sommerfeld_coefficient_mJ_per_K2_per_mol_of_atoms": 2.03, "density_g_per_cm3": 12.12, "volume_Å3_per_atom": 19.93, "magnetic_order": "none", "formation_energy_with_spin_orbit_eV_per_atom": -0.156, "band_gap_with_spin_orbit_eV": 0.0, "states_at_fermi_level_with_spin_orbit_per_eV_per_atom": 0.86, "dimensions_of_bonding": 3, "is_polar": false, "nearest_neighbours_Å": {"Hf–Al": 3.04, "Hf–Hf": 3.04, "Hf–Zn": 3.04}, "neighbours": {"Hf1": "8 Hf at 3.04 Å and 4 Zn at 3.04 Å [cuboctahedron]", "Hf2": "4 Al at 3.04 Å and 8 Hf at 3.05 Å [cuboctahedron]", "Hf3": "8 Hf (6 at 3.04 and 2 at 3.05 Å), 2 Zn at 3.04 Å and 2 Al at 3.05 Å [cuboctahedron]", "Zn": "12 Hf at 3.04 Å [cuboctahedron]", "Al": "12 Hf (4 at 3.04 and 8 at 3.05 Å) [cuboctahedron]"}, "lowest_mixture_of_other_formulas": [{"formula": "Hf2Zn", "space_group": "I4/mmm", "share_of_atoms": 0.375, "formation_energy_eV_per_atom": -0.202, "structure_is_from": "the Materials Project"}, {"formula": "Hf", "share_of_atoms": 0.333}, {"formula": "Hf4Al3", "space_group": "P6/mmm", "share_of_atoms": 0.292, "formation_energy_eV_per_atom": -0.446, "structure_is_from": "the Materials Project"}], "energy_above_that_mixture_meV_per_atom": 45}, "structure": {"cell": {"a": 4.306, "c": 8.599}, "sites": [["Hf", "1a", 0, 0, 0], ["Hf", "1b", 0, 0, 0.5], ["Hf", "4i", 0, 0.5, 0.2495], ["Zn", "1c", 0.5, 0.5, 0], ["Al", "1d", 0.5, 0.5, 0.5]], "relaxed_in": "r²SCAN", "before_relaxation": {"source": "a guess, made by putting other elements into a known structure and scaling its cell", "space_group": "P4/mmm", "cell": {"a": 4.318, "c": 8.613}, "sites": [["Hf", "1a", 0, 0, 0], ["Hf", "1b", 0, 0, 0.5], ["Hf", "4i", 0, 0.5, 0.2411], ["Zn", "1c", 0.5, 0.5, 0], ["Al", "1d", 0.5, 0.5, 0.5]]}}, "notes_on_the_results": {"notes": ["No lower state came from starting with parallel or opposed spins."]}, "run_times": {"relaxation_and_ground_state": ["The learned potential PET-MAD, first guess at the structure, which DFT may not use (8 atoms): 17 s on 4 vCPUs (AMD EPYC).", "r²SCAN single point, 11 runs (8 atoms): from 13 s (192 k-points, light settings) to 43 s (192 k-points, spin-polarised, light settings) on 4 vCPUs (Intel Xeon), summing to 5.1 min.", "r²SCAN relaxation (8 atoms, 216 k-points, 5 steps): 29 s on 4 vCPUs (Intel Xeon).", "r²SCAN single point with band energies (8 atoms, 294 k-points, bands at 148 k-points): 35 s on 4 vCPUs (Intel Xeon).", "r²SCAN single point with density of states (8 atoms, 128 k-points, 1,024-point k-mesh for the density of states): 28 s on 4 vCPUs (Intel Xeon).", "r²SCAN+SOC single point with density of states (8 atoms, 128 k-points, 1,024-point k-mesh for the density of states): 13 s on 16 vCPUs (AMD EPYC).", "Together these used 31 vCPU-minutes."]}}